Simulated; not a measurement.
{"formula": "SrZn2Ga3", "space_group": "P6/mmm", "property": "plasma frequency and Fermi velocity", "method": {"name": "r²SCAN", "program": "The DFT code and BoltzTraP2 26.3.1", "known_error": "In our tests on 28 metals, its plasma frequencies missed the measured ones by 13% in the median and were mostly too high, most of all in the magnets Fe and FeSn, at 1.7 and 2.6 times the measured."}, "notes": ["BoltzTraP2 interpolated the bands from 360 irreducible k-points. The sums over the Fermi surface are at 300 K, without spin–orbit coupling. The plasma frequency is Drude's, unscreened. All electrons are taken to have one mean free path λ, which isn't calculated. Correlations that make electrons heavier are left out."], "values": {"plasma_frequency_eV": 7.39, "rms_fermi_velocity_1e5_m_per_s": 11.2, "resistivity_times_mean_free_path_1e-16_ohm_m2": 10.5, "lowest_plasma_frequency_eV": 7.34, "highest_plasma_frequency_eV": 7.48, "resistivity_times_mean_free_path_along_best_axis_1e-16_ohm_m2": 10.4, "resistivity_times_mean_free_path_along_worst_axis_1e-16_ohm_m2": 10.5}, "structure": {"cell": {"a": 5.712, "c": 4.145}, "sites": [["Sr", "1a", 0, 0, 0], ["Zn", "2c", "1/3", "2/3", 0], ["Ga", "3g", 0.5, 0, 0.5]], "relaxed_in": "r²SCAN", "starting_structure": "a calculated one from the Alexandria database"}, "ground_state": {"method": "r²SCAN", "program": "dft", "energy_above_hull_meV_per_atom": 126, "magnetic_order": "none"}, "notes_on_the_results": {"notes": ["The plasma frequency is 7.34 eV in the ab plane and 7.48 along c, with a root mean square of 7.39. On their own k-mesh, these sums have 0.32 states per eV and atom at the Fermi level.", "The resistivity times λ is 10.5 × 10⁻¹⁶ Ω m² in the ab plane and 10.4 along c, with a harmonic mean of 10.5."]}, "run_times": {"this_property": ["r²SCAN single point with band energies, 2 runs (6 atoms, 490 k-points): 10 s (bands at 60 k-points) and 12 s (bands at 171 k-points) on 4 vCPUs (Intel Xeon).", "r²SCAN single point with band energies, 3 runs (6 atoms, 490 k-points): from 11 s (bands at 360 k-points) to 12 s (bands at 320 k-points) on 16 vCPUs (Intel Xeon), summing to 35 s.", "BoltzTraP2, band interpolation and Boltzmann transport, 3 runs (6 atoms, 5 bands): from 10 s (60 irreducible k-points) to 14 s (360 irreducible k-points) on 4 vCPUs (AMD EPYC), summing to 37 s.", "Together these used 13 vCPU-minutes."]}}